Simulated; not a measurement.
{"material": "amorphous In₆₀Al₄₀ oxide", "family": "amorphous oxide semiconductors", "design": {"base": "In", "second": "Al", "second_percent": 40, "third": null, "third_percent": 0, "fourth": null, "fourth_percent": 0}, "nominal_atomic_percent": {"Al": 16.0, "In": 24.0, "O": 60.0}, "method": "The learned potential PET-MAD-S 1.6 cooled 6 melts of about 100 atoms (starting temperature 3200 to 3800 K) at 70 to 83 K/ps, with its pressure corrected to DFT's, to 45% of their starting temperature, and then to 300 K in a few ps. r²SCAN+rVV10 then relaxed each glass's atoms and volume at 0 K. Springs kept the hot anions from pairing. So fast a quench leaves more disorder than a real glass has, and the composition may really crystallise or unmix. VASP then calculated the cells in r²SCAN+rVV10 at one k-point, without spin. A cell counts as relaxed if no force is over 0.15 eV/Å. A learned potential proposes how the ions follow a strain or a field, and directions in which it slides are pinned. That can leave one cell's modulus a fifth too high. The moduli are Voigt's averages, an upper bound. Neighbours are counted within 1.32 times the cation's usual distance to its three nearest anions, and their means are over the cations. The mean bond length averages each kind of bond's median. The formation energy is from the elements' crystals and molecules, whose runs had their own cutoff and k-meshes, with no correction. The electrons' responses are plain r²SCAN's. The spectrum is of independent electrons on a finer mesh, with the empty bands raised by HSE06's shift. Tauc's line is fitted where α is 30,000 to 200,000 per cm, and no gap is given where it ends well below the cells' lowest transitions. The index is at 633 nm, from ε∞ in a finite field, with that spectrum's dispersion.", "check_against_measurements": {"summary": "Against measurements on dense films and bulk glasses of oxides and oxynitrides, this method's mean error, and its root-mean-square error in a change, were: density 1% low and 5% (45 cases); Young's modulus 18% low and 21% (29 cases); index 1% high and 3% (34 cases); dielectric constant κ 3% low and 37% (76 cases); Tauc gap 13% low and 23% (31 cases, and 1 with no value). Over amorphous materials of all sorts, they were 1% high and 2% for 50 bond lengths, and 1% high and 13% for 53 coordination numbers. No formation energy or thermal conductivity was compared.", "properties": {"density": {"bar": "met", "least_change_taken_as_resolved": "12%"}, "Young's modulus": {"bar": "missed, with an error in a change of 21% (23% among films), against a bar of 11% and 64% for predicting no change", "least_change_taken_as_resolved": "26%"}, "refractive index": {"bar": "missed, with an error in a change of 4.1% among films, against a bar of 3.5% and 19% for predicting no change", "least_change_taken_as_resolved": "7%"}, "dielectric constant κ": {"bar": "missed, with an error in a change of 37% (45% among films), against a bar of 15% and 90% for predicting no change", "least_change_taken_as_resolved": "57%"}, "mean bond length": {"bar": "missed, with an error in a change of 2.7% among films, against a bar of 2% and 22% for predicting no change", "least_change_taken_as_resolved": "4%"}, "mean coordination number": {"bar": "missed, with an error in a change of 13% (15% among films), against a bar of 10% and 69% for predicting no change", "least_change_taken_as_resolved": "17%"}}}, "density_g_per_cm3": {"mean": 5.531, "standard_error": 0.033, "cells": 6}, "youngs_modulus_gpa": {"mean": 117.36, "standard_error": 5.179, "cells": 6}, "refractive_index": {"mean": 1.933, "standard_error": 0.006, "cells": 4}, "static_dielectric_constant": {"mean": 12.599, "standard_error": 0.267, "cells": 4}, "tauc_gap_ev": {"mean": 2.805, "standard_error": 0.019, "cells": 4}, "mean_coordination": {"mean": 5.125, "standard_error": 0.066, "cells": 6}, "mean_bond_length_angstrom": {"mean": 2.031, "standard_error": 0.004, "cells": 6}, "formation_energy_ev_per_atom": {"mean": -2.35, "standard_error": 0.006, "cells": 6}, "reuss_lower_bound_on_youngs_modulus_gpa": 111.502, "neighbours": {"Al": {"O": {"number": 4.365, "median_distance_angstrom": 1.79}}, "In": {"O": {"number": 5.632, "median_distance_angstrom": 2.155}}, "O": {"Al": {"number": 1.164, "median_distance_angstrom": 1.79}, "In": {"number": 2.253, "median_distance_angstrom": 2.155}}}, "spectrum": {"note": "Near and below the gap it includes the defect states that so fast a quench leaves.", "photon_energy_ev": [1.8, 2.3, 2.8, 3.3, 3.8, 4.3, 4.8, 5.3, 5.8], "epsilon_2": [0.0, 0.0, 0.014, 0.13, 0.362, 0.707, 1.024, 1.249, 1.416]}, "notes_on_the_results": {"remarks": ["HSE06's highest filled and lowest empty levels at Γ, which may be a defect's, lie 2.54, 2.82, 2.71, 2.87 eV apart in the cells. It puts the six levels on each side of the gap 1.11 eV further apart, on average, than r²SCAN does.", "Tauc's line is fitted to the cells' mean r²SCAN spectrum of independent electrons, raised by that much, where α is 30,000 to 200,000 cm⁻¹. α first reaches 10,000 cm⁻¹ at 3.30 eV and 100,000 cm⁻¹ at 4.65 eV.", "The cells' own indices are 1.937, 1.919, 1.945, 1.930, and those cells' mean density is 5.509 g/cm³."]}, "run_times": ["melt and quench on the learned potential PET-MAD-S 1.6, 6 runs (100 atoms): 2,269 to 4,224 s each on 16 vCPUs (AMD EPYC, Intel Xeon).", "r²SCAN+rVV10 relaxation in VASP, 6 runs (100 atoms): 556 to 1,866 s each on 16 vCPUs (AMD EPYC, Intel Xeon).", "r²SCAN response to a field in VASP, 4 runs (100 atoms): 1,176 to 2,407 s each on 16 vCPUs (AMD EPYC, Intel Xeon).", "r²SCAN+rVV10 force constants in VASP, 4 runs (100 atoms): 546 to 1,045 s each on 16 vCPUs (AMD EPYC, Intel Xeon).", "r²SCAN+rVV10 elastic constants in VASP, 6 runs (100 atoms): 1,019 to 1,671 s each on 16 vCPUs (AMD EPYC).", "HSE06 levels in VASP, 4 runs (100 atoms): 154 to 188 s each on 16 vCPUs (AMD EPYC, Intel Xeon).", "r²SCAN optical spectrum in VASP, 4 runs (100 atoms): 939 to 2,953 s each on 16 vCPUs (AMD EPYC, Intel Xeon)."]}